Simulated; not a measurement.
{"formula": "MgPt4", "space_group": "Imma", "property": "electric field gradients and quadrupole couplings", "method": {"name": "r²SCAN", "program": "dft", "known_error": "These runs use's own PAW data, which differ from the ground state's."}, "notes": ["The gradients are for atoms at rest. Vzz is the tensor's principal value of largest size. A coupling is the size of eQVzz/h, for the isotope's tabulated quadrupole moment Q (Stone, IAEA, INDC(NDS)-0833, 2021). A site's number counts its element's sites in the structure's order.", "Spin–orbit coupling is left out, which can move the gradients at and beside Pt. In our tests it moved some heavy elements' by next to nothing, and Bi's in Bi₂Se₃ by over half."], "caution": "Some of these results are doubtful; see the notes after them.", "values": {"sites": {"Mg": {"Vzz_1e21_V_per_m2": 0.72, "asymmetry": 0.56, "isotope": "25Mg", "quadrupole_coupling_size_MHz": 3.46, "highest_NQR_line_MHz": 0.983}, "Pt1": {"Vzz_1e21_V_per_m2": -6.09, "asymmetry": 0.69, "Vzz_axis": "at 25° to its shortest bond (to Pt)"}, "Pt2": {"Vzz_1e21_V_per_m2": -6.36, "asymmetry": 0.88, "Vzz_axis": "along a"}, "Pt3": {"Vzz_1e21_V_per_m2": 4.68, "asymmetry": 0.31, "Vzz_axis": "at 53° to its shortest bond (to Pt)"}}}, "structure": {"cell": {"a": 4.081, "b": 5.485, "c": 13.911}, "sites": [["Mg", "4e", 0, 0.25, 0.3965], ["Pt", "4a", 0, 0, 0], ["Pt", "4e", 0, 0.25, 0.5987], ["Pt", "8h", 0, 0.0036, 0.8082]], "relaxed_in": "r²SCAN", "starting_structure": "a calculated one from the Alexandria database"}, "ground_state": {"method": "r²SCAN", "program": "dft", "energy_above_hull_meV_per_atom": 66, "magnetic_order": "none"}, "notes_on_the_results": {"notes": ["By Löwdin's projections in the DFT code, Pt1's d orbitals hold 9.06 electrons, and dxy + dx²−y² − (dxz + dyz)/2 − dz² is +0.15, with z along the axis of Vzz; Pt2's d orbitals hold 9.10 electrons, and dxy + dx²−y² − (dxz + dyz)/2 − dz² is +0.14, with z along the axis of Vzz; Pt3's d orbitals hold 9.04 electrons, and dxy + dx²−y² − (dxz + dyz)/2 − dz² is +0.01, with z along the axis of Vzz. These counts move charge from anions to cations, so they compare only between sites with like neighbours, and to about 0.03 electron. A positive imbalance makes Vzz more positive, but uneven p orbitals, which aren't counted, often outweigh it.", "The gradient at Pt1, Pt2 and Pt3 is what is left of large parts that cancel.", "At Mg, a coarser mesh of k-points may change the gradient by up to a quarter, or by 0.04 × 10²¹ V/m² where it is small.", "We haven't compared a gradient at Pt1, Pt2 and Pt3 with measurement, so the known error doesn't cover it.", "Where the asymmetry is near 1, Vzz's sign and axis say little."]}, "run_times": {"this_property": ["r²SCAN single point with electric field gradients (10 atoms, 2,560 k-points): 26 s on 16 vCPUs (Intel Xeon).", "r²SCAN single point with electric field gradients on a coarser k-mesh as a check (10 atoms, 1,296 k-points): 53 s on 4 vCPUs (Intel Xeon).", "r²SCAN single point (10 atoms, 576 k-points): 79 s on 4 vCPUs (Intel Xeon).", "Together these used 16 vCPU-minutes."]}}